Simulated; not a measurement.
{"material": "amorphous Ta₂O₅", "defect": "interstitial F", "method": "These results are calculated by density functional theory, in the hybrid HSE06 unless a key names another functional. The film is modelled by 6 periodic cells, with no surface, which were chosen from 8 for a low energy and a wide gap. First the learned potential PET-MAD-S 1.6 quenched them from the melt at about 70 K/ps, with springs to keep hot anions from pairing. r²SCAN then aged each by keeping whichever of over 100 local disturbances lowered it, and r²SCAN+rVV10 relaxed it to zero stress. Plain r²SCAN then relaxed its atoms once more. Each site is a random hollow of a cell. The film only relaxes about the defect, and isn't melted or annealed with it, so an impurity that was there during growth may be bonded otherwise. The search can move the defect by a bond or more, and to another place at each charge. Our plane-wave PAW DFT code relaxed each charge at fixed volume and spin, first in r²SCAN (500 eV) from distorted starts and from the neighbouring charges' structures, and then in HSE06 (450 eV) from the best of those, at Γ. Spin–orbit coupling and zero-point motion are left out. Charged cells have Kumagai and Oba's correction, and vertical levels that of Gake et al., both in our own code, with the film's dielectric constants from perturbation theory in r²SCAN, at Γ in one to three of its cells.", "known_error": "In our tests, mostly on vacancies, H and main-group guests in oxides and nitrides, a site's thermodynamic level in HSE06 moved by 0.05 eV in VASP at the same structures (root mean square), by 0.2 in a cell four times as large, and by 0.2 with 60% more starts, which moved a mean of six sites by 0.1. Most hardly moved, and a few by 1 eV or more. Those starts moved HSE06's vertical levels by 0.4 eV, and formation energies in both HSE06 and r²SCAN by 0.2, apart from two sites in Si₃N₄. Where we compared them, HSE06's gaps of such cells lay from about 1.5 eV under measured ones (SiO₂ and AlN) to about 1 over (Nb₂O₅), so whether a level near an edge is in a real film's gap isn't settled.", "check_against_measurements": "In HSE06, eleven vertical levels in amorphous oxides were 0.9 eV from measured absorption, photoemission and detrapping energies (root mean square), which misses our bar of 0.6, though an absorption also has the attraction that these leave out. The error in a change was 1.2 eV, against 2.1 for predicting none. HSE06's thermodynamic levels in two silicate glasses failed against redox potentials in melts: under 80% of pairs were in order, and changes were worse than predicting none. A melt compensates each charge and these cells don't, and the errors follow the defect's charge, by about 1 eV for each unit.", "definitions": "A level is the Fermi level at which two relaxed charges are equal in energy, whatever barrier lies between them. A vertical level keeps the atoms of its first charge, and has no attraction between electron and hole. Each method's edges are its own highest filled and lowest empty levels of the same cell with nothing added. They can be tail states, and they and the film's own traps can lie on the miscoordinated atoms that a fast quench leaves. U is the level at which a charge gains an electron less that at which it loses one. It is given only at sites where every carrier is on or beside the defect, so its mean needn't be the difference of the mean levels. A carrier counts as spread if under about half of it lies in a sphere of 15 atoms' volume. So small a cell can't hold a shallow, hydrogen-like state. A state with no unpaired electron is spin-restricted. Each method has its own state of each charge, which is the lowest that it found, except that one with a spread carrier has to be 0.7 eV lower to count, and one with a carrier trapped elsewhere 0.5 eV. Charges that weren't tried can be lower, as the film itself can trap further carriers. A bond is any contact within 0.45 Å of the covalent radii's sum that no third atom bridges at over 80°. Formation energies have the Fermi level at the method's own valence edge, and exchange atoms with F₂ molecules. They leave out what the glass itself gained, where undoing the defect shows a gain. An atom's spin or share is that in its Voronoi cell.", "charges_tried": ["0", "−1"], "site": "2 of 6", "place_angstrom": [3.46, 9.15, 0.39], "the_host_cells_atoms_by_number_of_bonds_in_r2scan": {"O": {"2": 39, "3": 36}, "Ta": {"5": 3, "6": 19, "7": 7, "8": 1}}, "structure_before_relaxing_made_from_the_r2scan_host": {"lattice_angstrom": [[10.972, 0.326, 0.178], [0.326, 10.692, 0.306], [0.178, 0.302, 11.403]], "positions_angstrom": {"O1": [9.12, 1.11, 5.41], "O2": [6.64, 9.66, 9.04], "O3": [6.94, 6.23, 7.43], "O4": [2.41, 11.3, 6.2], "O5": [-0.69, 6.85, 5.86], "O6": [0.71, 10.57, 8.87], "O7": [4.7, 2.61, 10.35], "O8": [5.0, 7.22, 8.99], "O9": [5.05, 10.96, 4.93], "O10": [4.13, 5.21, 5.41], "O11": [1.78, 2.2, 9.85], "O12": [7.24, 2.14, 0.61], "O13": [6.12, 8.64, 3.87], "O14": [2.3, 6.56, 7.61], "O15": [3.1, 6.68, 10.69], "O16": [1.21, -0.17, 0.06], "O17": [9.2, 5.9, 4.28], "O18": [11.85, 8.94, 10.78], "O19": [10.72, 2.73, 11.84], "O20": [6.11, 3.66, 3.48], "O21": [3.36, 7.73, 4.37], "O22": [10.75, 1.38, 3.61], "O23": [0.74, 7.41, 3.54], "O24": [1.09, 4.45, 0.43], "O25": [10.9, 8.22, 8.24], "O26": [6.83, 5.93, 4.72], "O27": [7.34, 10.65, 6.46], "O28": [9.76, 2.86, 9.66], "O29": [2.49, 4.42, 9.53], "O30": [5.36, 8.13, 11.57], "O31": [5.08, 6.54, 2.51], "O32": [4.83, 9.87, 7.11], "O33": [9.37, 0.71, 1.64], "O34": [8.5, 4.32, 6.14], "O35": [7.92, 8.31, 6.05], "O36": [9.06, 9.84, 4.25], "O37": [0.17, 4.16, 8.31], "O38": [1.68, 2.04, 1.8], "O39": [10.62, 2.53, 6.91], "O40": [9.73, 5.13, 11.0], "O41": [7.64, 4.14, 8.94], "O42": [5.32, 7.67, 6.09], "O43": [-1.21, 10.54, 10.7], "O44": [2.3, 7.06, 1.43], "O45": [9.37, 5.84, 7.84], "O46": [1.03, 5.11, 5.94], "O47": [9.27, 8.24, 10.52], "O48": [0.05, 4.51, 2.79], "O49": [8.17, 2.11, 7.61], "O50": [3.13, 0.96, 8.37], "O51": [4.05, 9.06, 2.14], "O52": [7.53, 6.54, 10.31], "O53": [1.52, 9.93, 2.88], "O54": [2.13, 5.14, 3.78], "O55": [3.35, 3.11, 3.4], "O56": [2.87, 3.1, 7.06], "O57": [10.34, 6.9, 1.13], "O58": [4.72, 1.64, 1.7], "O59": [1.23, 2.74, 4.7], "O60": [5.44, 5.37, 10.97], "O61": [3.26, 9.29, 9.56], "O62": [6.61, 10.23, 1.36], "O63": [3.38, 4.55, 1.39], "O64": [5.05, 10.72, 10.9], "O65": [4.38, 2.5, 5.35], "O66": [4.72, 4.62, 8.47], "O67": [7.19, 1.25, 9.94], "O68": [7.52, 7.62, 1.45], "O69": [7.94, 5.13, 1.75], "O70": [11.21, 10.17, 6.13], "O71": [0.66, 6.06, 9.71], "O72": [6.82, 1.14, 3.43], "O73": [8.72, 3.01, 3.49], "O74": [9.09, 10.19, 8.16], "O75": [5.35, 1.66, 7.69], "Ta76": [2.46, 8.34, 2.86], "Ta77": [4.45, 6.31, 12.17], "Ta78": [7.82, 4.61, 3.48], "Ta79": [5.12, 9.08, 9.89], "Ta80": [0.24, 5.82, 4.24], "Ta81": [0.33, 6.09, 7.58], "Ta82": [2.77, 3.79, 5.21], "Ta83": [5.98, 8.61, 1.94], "Ta84": [0.95, 6.64, -0.04], "Ta85": [8.39, 6.34, 6.15], "Ta86": [1.78, 3.88, 2.24], "Ta87": [0.42, 0.71, 1.55], "Ta88": [5.6, 1.16, 0.05], "Ta89": [11.29, 4.23, 10.46], "Ta90": [8.83, 1.56, -0.27], "Ta91": [9.37, 9.85, 6.15], "Ta92": [8.78, 6.74, 11.74], "Ta93": [8.68, 1.03, 3.46], "Ta94": [0.26, 1.14, 5.36], "Ta95": [10.26, 9.46, 9.58], "Ta96": [5.11, 2.06, 3.51], "Ta97": [3.45, 2.87, 8.94], "Ta98": [7.32, 11.47, 8.37], "Ta99": [3.45, 6.04, 8.92], "Ta100": [6.5, 5.53, 9.11], "Ta101": [6.09, 9.38, 5.7], "Ta102": [3.84, 0.93, 6.44], "Ta103": [4.97, 6.63, 4.59], "Ta104": [2.15, 10.82, 9.91], "Ta105": [9.28, 3.69, 7.79], "F106": [3.46, 9.15, 0.39]}}, "gap_in_hse06_ev": 4.84, "gap_in_r2scan_ev": 3.73, "levels": [{"charges": "0/−1", "above_valence_edge_in_hse06_ev": 0.96, "below_conduction_edge_in_hse06_ev": 3.88, "above_valence_edge_in_r2scan_ev": 0.33, "notes_on_hse06": ["Here the spin changes on the atoms beside the F, and hardly on the F itself."]}], "vertical_levels": [{"from_charge": "0", "to_charge": "−1", "above_valence_edge_in_hse06_ev": 2.56, "below_conduction_edge_in_hse06_ev": 2.28}], "states_in_hse06": [{"charge": "0", "unpaired_electrons": 1, "carriers": "on or beside the defect", "lowest_of_the_charges_tried_at_fermi_levels": "below 0.96 eV", "formation_energy_in_hse06_ev": -0.78, "formation_energy_in_r2scan_ev": -1.21, "bonds_of_the_added_F": "Ta at 2.09, Ta at 2.16 Å", "atoms_with_most_spin": [{"atom": "O53", "spin": 0.76, "from_the_added_atom_angstrom": 2.4, "bonds": "Ta at 1.98, Ta at 2.25 Å"}, {"atom": "O51", "spin": 0.21, "from_the_added_atom_angstrom": 3.5, "bonds": "Ta at 1.90, Ta at 2.06 Å"}], "unpaired_electrons_tried_in_either_method": [1], "starts": {"HSE06": 1, "r²SCAN": 29}, "largest_force_ev_per_angstrom": 0.023, "relaxed_positions_of_atoms_that_moved_over_0.15_angstrom": {"O16": [1.44, -0.11, 0.05], "O22": [10.85, 1.13, 3.59], "O23": [0.8, 7.45, 3.74], "O53": [2.31, 10.42, 3.15], "Ta76": [2.35, 8.46, 2.88], "F106": [0.53, 9.27, 2.07]}}, {"charge": "−1", "unpaired_electrons": 0, "lowest_of_the_charges_tried_at_fermi_levels": "above 0.96 eV", "formation_energy_in_hse06_ev": 0.18, "formation_energy_in_r2scan_ev": -0.88, "correction_included_in_hse06_ev": 0.02, "bonds_of_the_added_F": "Ta at 2.10, Ta at 2.20 Å", "unpaired_electrons_tried_in_either_method": [0], "starts": {"HSE06": 1, "r²SCAN": 18}, "largest_force_ev_per_angstrom": 0.024, "relaxed_positions_of_atoms_that_moved_over_0.15_angstrom": {"O16": [1.44, -0.09, 0.04], "O23": [0.83, 7.45, 3.72], "O51": [4.04, 8.95, 2.04], "O53": [2.12, 10.34, 3.12], "Ta76": [2.36, 8.51, 2.85], "Ta87": [0.49, 0.54, 1.59], "F106": [0.48, 9.16, 1.9]}}]}